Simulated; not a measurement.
{"formula": "Ga2SbP", "space_group": "P-4m2", "property": "electronic permittivity and Born charges", "method": {"name": "HSE06 perturbation theory, with the ions held, on the structure from r²SCAN+rVV10", "program": "dft", "known_error": "In our tests of HSE06 on 19 crystals without moments, the electronic permittivity was typically 2% from the measured one, and at worst 35% too low."}, "notes": ["The indices and the reflectance, at normal incidence, hold well below the gap and above the vibrations, and the polarisability is by Clausius and Mossotti's relation. A single permittivity is a mean over directions, and the single index and the reflectance follow from the mean electronic permittivity. The principal indices are listed lowest first, and the birefringence is their spread.", "Tensors have x along a and y in the plane of a and b, and a Born tensor is that of the atom at its site's listed position, with a row for each direction of the field.", "The structure's stability wasn't tested in HSE06.", "The values leave out spin–orbit coupling.", "The remaining notes are on the crystal's structure and ground state.", "With spin–orbit coupling a gap in r²SCAN+rVV10 is usually too narrow, so it needn't be nearer the real one than the gap without."], "caution": "Some of these results are doubtful; see the notes after them.", "values": {"electronic_permittivity": 11.3, "refractive_index": 3.36, "principal_refractive_indices": [3.351, 3.351, 3.391], "birefringence": 0.04, "reflectance_below_the_gap": 0.294, "electronic_polarisability_Å3_per_formula_unit": 17.8, "electronic_permittivity_tensor": [[11.2, 0, 0], [0, 11.2, 0], [0, 0, 11.5]], "born_charges_e": [{"site": "Ga", "mean": 2.02, "tensor": [[2.13, 0, 0], [0, 1.9, 0], [0, 0, 2.05]]}, {"site": "Sb", "mean": -1.6, "tensor": [[-1.37, 0, 0], [0, -1.37, 0], [0, 0, -2.06]]}, {"site": "P", "mean": -2.45, "tensor": [[-2.65, 0, 0], [0, -2.65, 0], [0, 0, -2.03]]}]}, "structure": {"cell": {"a": 4.075, "c": 5.787}, "sites": [["Ga", "2g", 0, 0.5, 0.2761], ["Sb", "1a", 0, 0, 0], ["P", "1c", 0.5, 0.5, 0.5]], "relaxed_in": "r²SCAN+rVV10", "starting_structure": "a calculated one from the Open Quantum Materials Database"}, "ground_state": {"method": "r²SCAN+rVV10", "program": "dft", "energy_above_hull_meV_per_atom": 77, "magnetic_order": "none"}, "notes_on_the_results": {"notes": ["Where the gap without exact exchange is narrow or closed, as it is here, HSE06's electronic permittivity can be far off.", "The remaining notes are on the crystal's structure and ground state.", "In r²SCAN+rVV10, a gap as narrow as this crystal's is often half the real one, or less."]}, "run_times": {"this_property": ["HSE06 single point (4 atoms, 96 k-points): 11 s on 16 vCPUs (AMD EPYC).", "HSE06 DFPT permittivity and Born charges with their ground state (4 atoms, 96 k-points, 800-point non-uniform k-mesh for the field's response in a reduced basis, 18-point k-mesh for the exact exchange in that response): 8.6 min on 16 vCPUs (AMD EPYC).", "Together these used 2.3 vCPU-hours."]}}